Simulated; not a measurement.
{"formula": "Sc2Zn7", "space_group": "Cmcm", "property": "relaxed structure and formation energy", "method": {"name": "r²SCAN", "program": "dft", "known_error": "On alloys and other crystals with few anions or none in our tests, it missed measured formation enthalpies by 0.05 eV per atom and volumes by 1.5% on average. Its competing phases and elements may have used any of our builds. Put on one zero, their energies agreed within 0.13 meV per atom in nine of ten, but about one magnetic run in fifty ended in another state."}, "notes": ["A learned potential took the relaxation's first steps, and DFT finished it. No distortion of lower symmetry was looked for, except any that an order of spins or orbitals brings, so the crystal may be unstable against one.", "The hull is built from a list of measured and predicted phases of these elements, in the same method. Most of those were relaxed by a learned potential and then loosely by DFT, which in a few left the potential's cell as it was.", "In our tests the cohesive energies of 22 transition metals missed by 0.4 eV per atom on average, and a compound carries its elements' errors in proportion.", "The states at the Fermi level are averaged over about 0.1 eV.", "A label such as Zn1 counts that element's sites, in the structure's order.", "The formation energy is relative to hcp Sc (ferromagnetic in r²SCAN, unlike the real metal; the moments lower that metal by about 40 meV per Sc atom) and hcp Zn.", "Our list of phases has no other structure of this formula, so none was compared."], "structure": {"cell": {"a": 8.589, "b": 5.091, "c": 12.888}, "sites": [["Sc", "8f", 0, 0.1613, 0.1227], ["Zn", "4c", 0, 0.6627, 0.25], ["Zn", "8g", 0.2489, 0.4132, 0.25], ["Zn", "16h", 0.1615, 0.3315, 0.5749]], "relaxed_in": "r²SCAN", "before_relaxation": {"source": "a guess, made by putting other elements into another crystal's structure, and relaxing or resizing it with learned potentials", "space_group": "Cmcm", "cell": {"a": 8.66, "b": 5.039, "c": 12.877}, "sites": [["Sc", "8f", 0, 0.1708, 0.1212], ["Zn", "4c", 0, 0.6709, 0.25], ["Zn", "8g", 0.2495, 0.4221, 0.25], ["Zn", "16h", 0.1632, 0.3267, 0.5756]]}}, "values": {"formation_energy_eV_per_atom": -0.327, "energy_above_hull_meV_per_atom": 5, "cohesive_energy_eV_per_atom": 2.37, "band_gap_eV": 0.0, "states_at_fermi_level_per_eV_per_atom": 0.32, "unenhanced_sommerfeld_coefficient_mJ_per_K2_per_mol_of_atoms": 0.75, "density_g_per_cm3": 6.45, "volume_Å3_per_atom": 15.66, "magnetic_order": "none", "dimensions_of_bonding": 3, "is_polar": false, "nearest_neighbours_Å": {"Zn–Zn": 2.49, "Sc–Zn": 2.93}, "neighbours": {"Sc": "14 Zn at 2.93 to 3.03 Å and 2 Sc at 3.28 and 3.56 Å", "Zn1": "8 Zn (2 at 2.49, 2 at 2.51 and 4 at 2.65 Å) and 4 Sc (2 at 3.02 and 2 at 3.03 Å) [icosahedron]", "Zn2": "8 Zn at 2.49 to 2.71 Å and 4 Sc (2 at 2.98 and 2 at 2.99 Å) [icosahedron]", "Zn3": "8 Zn at 2.58 to 2.97 Å and 4 Sc at 2.93 to 3.03 Å"}, "lowest_mixture_of_other_formulas": [{"formula": "ScZn3", "space_group": "Pnma", "share_of_atoms": 0.722, "formation_energy_eV_per_atom": -0.359, "structure_is_by_analogy": true}, {"formula": "Sc3Zn17", "space_group": "Im-3", "share_of_atoms": 0.278, "formation_energy_eV_per_atom": -0.263, "structure_is_from": "the Materials Project"}], "energy_above_that_mixture_meV_per_atom": 5}, "notes_on_the_results": {"notes": ["The relaxed crystal is itself among the listed phases, one built by analogy with a form of Ag₂Zn₇.", "No lower state came from starting with parallel or opposed spins."]}, "run_times": {"relaxation_and_ground_state": ["The learned potential PET-MAD, first guess at the structure, which DFT may not use (18 atoms): 12 s on 4 vCPUs (Intel Xeon).", "r²SCAN single point, 3 runs (18 atoms): from 20 s (120 k-points, light settings) to 25 s (30 k-points, spin-polarised) on 4 vCPUs (AMD EPYC), summing to 67 s.", "r²SCAN single point, 9 runs: from 12 s to 20 s (both of those: 18 atoms, 147 k-points, spin-polarised, light settings) on 16 vCPUs (AMD EPYC), summing to 2.4 min.", "r²SCAN relaxation (18 atoms, 144 k-points, 6 steps): 20 s on 16 vCPUs (AMD EPYC).", "r²SCAN single point with band energies (18 atoms, 192 k-points, bands at 181 k-points): 28 s on 16 vCPUs (AMD EPYC).", "Together these used 56 vCPU-minutes."]}}